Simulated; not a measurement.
{"formula": "Ag5Zn4Ga", "space_group": "P4/mmm", "property": "plasma frequency and Fermi velocity", "method": {"name": "r²SCAN", "program": "The DFT code and BoltzTraP2 26.3.1", "known_error": "In our tests on 28 metals, its plasma frequencies missed the measured ones by 13% in the median and were mostly too high, most of all in the magnets Fe and FeSn, at 1.7 and 2.6 times the measured."}, "notes": ["BoltzTraP2 interpolated the bands from 2079 irreducible k-points. The sums over the Fermi surface are at 300 K, without spin–orbit coupling. The plasma frequency is Drude's, unscreened. All electrons are taken to have one mean free path λ, which isn't calculated. Correlations that make electrons heavier are left out."], "structure": {"cell": {"a": 3.147, "c": 15.932}, "sites": [["Ag", "1a", 0, 0, 0], ["Ag", "2g", 0, 0, 0.1967], ["Ag", "2g", 0, 0, 0.3927], ["Zn", "2h", 0.5, 0.5, 0.0979], ["Zn", "2h", 0.5, 0.5, 0.2935], ["Ga", "1d", 0.5, 0.5, 0.5]], "relaxed_in": "r²SCAN", "starting_structure": "a calculated one from the Alexandria database"}, "values": {"plasma_frequency_eV": 8.08, "rms_fermi_velocity_1e5_m_per_s": 13.4, "resistivity_times_mean_free_path_1e-16_ohm_m2": 10.4, "lowest_plasma_frequency_eV": 7.57, "highest_plasma_frequency_eV": 8.32, "resistivity_times_mean_free_path_along_best_axis_1e-16_ohm_m2": 9.81, "resistivity_times_mean_free_path_along_worst_axis_1e-16_ohm_m2": 11.8}, "ground_state": {"method": "r²SCAN", "program": "dft", "energy_above_hull_meV_per_atom": 38, "magnetic_order": "none"}, "notes_on_the_results": {"notes": ["The plasma frequency is 8.32 eV in the ab plane and 7.57 along c, with a root mean square of 8.08. On their own k-mesh, these sums have 0.22 states per eV and atom at the Fermi level.", "The resistivity times λ is 9.81 × 10⁻¹⁶ Ω m² in the ab plane and 11.8 along c, with a harmonic mean of 10.4."]}, "run_times": {"this_property": ["r²SCAN single point with band energies (10 atoms, 324 k-points, bands at 63 k-points): 16 s on 4 vCPUs (AMD EPYC).", "r²SCAN single point with band energies, 9 runs (10 atoms, 324 k-points): from 12 s (bands at 144 k-points) to 25 s (bands at 1,039 k-points) on 16 vCPUs (AMD EPYC), summing to 2.8 min.", "BoltzTraP2, band interpolation and Boltzmann transport, 5 runs (10 atoms, 5 bands): from 10 s (63 irreducible k-points) to 35 s (2,079 irreducible k-points) on 4 vCPUs (Intel Xeon), summing to 81 s.", "Together these used 50 vCPU-minutes."]}}